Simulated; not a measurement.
{"formula": "AgPbSbS3", "space_group": "P2_1/c", "property": "relaxed structure and formation energy", "method": {"name": "r²SCAN", "program": "dft", "known_error": "On compounds other than oxides and halides in our tests, it missed measured formation enthalpies by 0.06 eV per atom and volumes by 1.6% on average. Its competing phases and elements may have used any of our builds. Put on one zero, their energies agreed within 0.13 meV per atom in nine of ten, but about one magnetic run in fifty ended in another state."}, "notes": ["A learned potential took the relaxation's first steps, and DFT finished it. No distortion of lower symmetry was looked for, except any that an order of spins or orbitals brings, so the crystal may be unstable against one.", "The values with spin–orbit coupling rest on a further run, with no atom moved. All the others leave it out. In our tests on four compounds of Pb, formation energies lay 0.12 eV per atom below measured enthalpies on average without the coupling, and 0.03 below with it.", "The hull is built from a list of measured and predicted phases of these elements, in the same method. Most of those were relaxed by a learned potential and then loosely by DFT, which in a few left the potential's cell as it was.", "In our tests the cohesive energies of 22 transition metals missed by 0.4 eV per atom on average, and a compound carries its elements' errors in proportion.", "Without spin–orbit coupling, which lowers free atoms of Tl, Pb, Bi and Po, the cohesive energy is too high.", "A label such as S1 counts that element's sites, in the structure's order.", "The formation energy is relative to fcc Ag, fcc Pb, rhombohedral Sb and orthorhombic S₈.", "r²SCAN puts Cu's and Ag's filled d levels too high, so such a compound's gap is typically 0.6 to 1.1 eV too narrow, and can close.", "With spin–orbit coupling a gap in r²SCAN is usually too narrow, so it needn't be nearer the real one than the gap without."], "caution": "Some of these results are doubtful; see the notes after them.", "structure": {"cell": {"a": 6.054, "b": 12.872, "c": 7.619, "beta": 91.17}, "sites": [["Ag", "4e", 0.2177, 0.2375, 0.3808], ["Pb", "4e", 0.2614, 0.5845, 0.353], ["Sb", "4e", 0.2655, 0.5899, 0.8622], ["S", "4e", 0.1304, 0.1272, 0.6427], ["S", "4e", 0.266, 0.057, 0.1496], ["S", "4e", 0.3543, 0.7203, 0.6381]], "relaxed_in": "r²SCAN", "before_relaxation": {"source": "a measured one from the Crystallography Open Database", "space_group": "P2_1/c", "cell": {"a": 5.94, "b": 12.809, "c": 7.518, "beta": 92.25}, "sites": [["Ag", "4e", 0.2117, 0.2403, 0.3779], ["Pb", "4e", 0.2531, 0.5849, 0.35], ["Sb", "4e", 0.2717, 0.5872, 0.8652], ["S", "4e", 0.1308, 0.1215, 0.635], ["S", "4e", 0.2659, 0.0584, 0.1475], ["S", "4e", 0.3457, 0.7192, 0.6384]]}}, "values": {"formation_energy_eV_per_atom": -0.393, "energy_above_hull_meV_per_atom": 6, "cohesive_energy_eV_per_atom": 3.24, "band_gap_eV": 1.46, "gap_is_direct": false, "least_direct_gap_eV": 1.48, "density_g_per_cm3": 5.96, "volume_Å3_per_atom": 24.73, "magnetic_order": "none", "formation_energy_with_spin_orbit_eV_per_atom": -0.348, "band_gap_with_spin_orbit_eV": 1.18, "least_direct_gap_with_spin_orbit_eV": 1.21, "dimensions_of_bonding": 3, "is_polar": false, "nearest_neighbours_Å": {"Sb–S": 2.44, "Ag–S": 2.51, "Pb–S": 2.84}, "neighbours": {"Ag": "5 S (4 at 2.51 to 2.93 and 1 at 3.35 Å) [1 more S at 3.51 Å]", "Pb": "6 S at 2.84 to 3.25 Å", "Sb": "4 S (3 at 2.44 to 2.49 and 1 at 3.26 Å) [SbS₃ trigonal pyramid; 2 more S at 3.62 to 3.69 Å]", "S1": "1 Sb at 2.44 Å, 2 Ag at 2.51 and 2.56 Å and 1 Pb at 3.25 Å", "S2": "1 Sb at 2.49 Å, 3 Pb (1 at 2.88, 1 at 2.90 and 1 at 3.21 Å) and 2 Ag at 2.93 and 3.35 Å", "S3": "2 Sb at 2.46 and 3.26 Å, 1 Ag at 2.65 Å and 2 Pb at 2.84 and 3.06 Å"}, "shortest_distances_of_other_pairs_Å": {"Pb–Sb": 3.74, "Ag–Ag": 3.82, "Ag–Pb": 3.91}, "lowest_mixture_of_other_formulas": [{"formula": "Pb5Sb4S11", "space_group": "P2_1/c", "share_of_atoms": 0.556, "formation_energy_eV_per_atom": -0.499, "structure_is_from": "the Materials Project"}, {"formula": "Ag3SbS3", "space_group": "P2_1/c", "share_of_atoms": 0.389, "formation_energy_eV_per_atom": -0.218, "structure_is_from": "the Materials Project"}, {"formula": "PbS", "space_group": "Fm-3m", "share_of_atoms": 0.056, "formation_energy_eV_per_atom": -0.666, "structure_is_from": "the Materials Project"}], "energy_above_that_mixture_meV_per_atom": 6}, "measured": ["Measured at an unlisted temperature: a = 5.940 Å, b = 12.809 Å, c = 7.518 Å and β = 92.25° (Ito and Nowacki, Zeitschrift für Kristallographie 139, 85, 1974; COD 9011427). The relaxed volume is 3.9% larger. In the measured cell, the relaxed fractional coordinates put every atom within 0.10 Å of its measured place.", "Measured: band gap 1.5 eV (freieslebenite).", "Measured: density 6.194 g/cm³ (freieslebenite, monoclinic, calculated from X-ray cell).", "Measured: density 6.22 g/cm³ (freieslebenite, calculated from X-ray cell).", "Measured: volume 23.82 Å³/atom (diffraction).", "Measured: volume 23.67 Å³/atom (diffraction)."], "notes_on_the_results": {"notes": ["Through its 5 S, Ag shares edges with 2 Ag and 3 Pb, and corners with 4 Pb and 6 Sb. Through its 6 S, Pb shares edges with 3 Ag, 2 Pb and 3 Sb, and corners with 4 Ag, 4 Pb (Pb–S–Pb 152 to 167°) and 2 Sb. Through its 4 S, Sb shares edges with 3 Pb, and corners with 6 Ag, 2 Pb and 2 Sb (Sb–S–Sb 157°).", "Learned potentials relaxed some other structures of this formula and put them higher, and DFT didn't calculate them, so one may still be lower. Of those with another symmetry than this one, the nearest is in space group Imm2, and is estimated to lie about 60 meV per atom higher.", "The relaxed crystal is itself among the listed phases, one from the Materials Project, and the Materials Project or the COD lists a sample in its space group.", "No moments survive from a start with parallel spins.", "The band gap is indirect, from a point near k = (0.46, 0.03, −0.17) to the zone-boundary point k = (0.5, 0, 0). At their nearest, the two edges' k-points lie 0.15 Å⁻¹ apart. The least direct gap lies at a point near k = (0.46, 0, −0.08). Here k is in the reciprocal axes of the conventional cell.", "Its band edges weren't searched for again with spin–orbit coupling, so its gap with that may be too wide."]}, "run_times": {"relaxation_and_ground_state": ["r²SCAN single point, 2 runs (24 atoms): 12 s (18 k-points, spin-polarised) and 16 s (72 k-points) on 16 vCPUs (AMD EPYC).", "r²SCAN single point (24 atoms, 12 k-points): 14 s on 4 vCPUs (AMD EPYC).", "r²SCAN relaxation (24 atoms, 18 k-points, 7 steps): 18 s on 16 vCPUs (AMD EPYC).", "r²SCAN single point with band energies, 3 runs (24 atoms, 18 k-points): from 13 s (bands at 27 k-points) to 23 s (bands at 75 k-points) on 16 vCPUs (AMD EPYC), summing to 50 s.", "r²SCAN+SOC single point with band energies (24 atoms, 12 k-points, bands at 14 k-points): 24 s on 16 vCPUs (AMD EPYC).", "Together these used 33 vCPU-minutes."]}}